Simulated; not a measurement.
{"subject": "A step of wet etching: the B–O bond of B(OH)₂–OSi(OH)₃, attacked in water by HF with H₃O⁺, with 3 further water molecules", "context": "The cluster is a free molecule that stands for one site of borosilicate glass, with no lattice to hold it. The etchant is met in acidified HF. Clusters and etchants are crossed systematically, so this needn't be a workable etch, and one step's rate isn't a film's etch rate.", "cluster_smiles": "O[Si](O)(O)[O:2][B:1](O)O", "etchant_smiles": "[FH:3].[OH3+]", "numbered_atoms": "1 is the centre, 2 leaves it, and 3 or an atom like it attacks. Protons on N, O, S and halogens are free to move, so the names are of the starting forms.", "total_charge": 1, "method": {"search": "A learned potential (OrbMol-v2), with a correction for the solvent that we fitted to DFT, searched at random for the complexes, intermediates and saddles, with protons passing directly or by way of the other molecules. It kept only paths on which the named etchant breaks the named bond, though a water may bind the centre too, and which leave the cluster's other bonds whole. So an attack by another of the molecules, on another bond or on a capping group may be faster. Most of that search ran on a quicker network that we taught to copy the potential, which then refined the lowest. All structures are closed shells, so no path by way of radicals, or of the solid's own electrons and holes, was searched.", "structures_and_vibrations": "B3LYP-D4 in PySCF, in a C-PCM continuum of water with SMD's radii (but at least 2 Å for metals), then converged the lowest candidates, followed each saddle downhill to both its ends by relaxations in short steps, and gave the vibrations, by differences of its forces. Its basis is def2-SVP on H to F, and def2-TZVP on heavier atoms without the main groups' f functions, with diffuse functions on N, chalcogens and halogens. Every structure, vibration and energy here is from DFT or beyond. ", "energies": "Final energies are single points by PySCF, in the def2-TZVPD basis with density fitting, in SMD's continuum of water at 25 °C, with SMD18's radii for Br and I and at least 2 Å for each metal. Elements past Kr have def2's scalar-relativistic core potentials, and there is no other relativity, no spin–orbit coupling and no counterpoise correction. The second continuum is C-PCM, with 1.2 times the van der Waals radii (1.32 Å for H, and at least 2.4 Å for metals) and no surface tensions. The values in a vacuum are on the same structures. There most ions with two or more negative charges don't bind their last electrons, which only the basis holds in. CCSD(T) is a composite estimate of its basis limit in a vacuum, with ωB97M-V's solvation energy added: Hartree–Fock in quadruple zeta, MP2's correlation extrapolated from triple and quadruple zeta (both by PySCF), and Psi4's DLPNO-CCSD(T) less its local MP2 in triple zeta, with its normal cut-offs, but for a tight one on pairs and looser ones on triples. The bases are jun-cc-pV(n+d)Z for H, B to F and Al to Cl, cc-pwCVnZ for the d block, and aug-cc-pwCVnZ less its highest diffuse shell for the heavier p block, with core potentials from Cu on. The d block's outer cores and the heavier p block's d shells are correlated, and other cores are frozen. On 14 small reactions of ours, the local approximation was 0.014 eV (0.6% of their mean size) from canonical CCSD(T) on average, and at most 0.04 eV (3%), and bound every complex a little too weakly.", "charges_and_bond_orders": "Charges, Wiberg's bond orders (both in intrinsic atomic orbitals) and frontier levels are ωB97M-V's in SMD. Atoms are numbered by their lines in that point's own structure, and angles are in degrees.", "free_energies": "A free energy adds to each method's energy the zero-point and thermal terms of a rigid rotor and harmonic oscillator, with Grimme's free-rotor entropy for soft modes, at 1 mol/L. Each state is the lowest arrangement that was found for it, with no symmetry number or entropy of conformers, so values are for one bond. Changes of conformer and of hydrogen bonds, the moves of protons away from an intermediate's centre or within the reactants' and products' complexes, and a metal's uptake of water are all taken to be fast.", "barriers_and_rates": "The barrier is the largest rise in free energy along the path, from the separate reactants, their complex, or any intermediate that is reached before that rise's top. B3LYP-D4, with estimated thermal terms, judges which minima off the path are so reached. But where such a minimum seemed deep enough to raise the barrier, and its way in lay within about 30 kJ/mol of that top, ωB97M-V at 25 °C settles it for all methods. Every method's barrier is along the path that is lowest by ωB97M-V, which needn't be its own lowest. Rates are Eyring's, with no tunnelling or recrossing. The continuum is that of pure water at 25 °C at every temperature, which is a rough stand-in for a hot or concentrated bath, and its own entropy is counted in the energy. Bringing molecules together costs a gas's entropy here, so a barrier from the separate reactants probably grows too fast with temperature, by roughly 15 kJ/mol in 100 K, and these rates give no reliable activation energy."}, "known_errors": "These calculations missed their check against measurements, in every method. On 31 measured rates of molecules in water, ωB97M-V's barriers are 13 kJ/mol (17%) off on average, which is over a hundredfold in rate. It orders 49 of 53 clearly different pairs of molecules' rates rightly, but its differences are about as far off as the measured ones are large. Against 19 etch rates of Si, Ge and their compounds, each taken as one site's barrier, it's 27 kJ/mol (30%) off, and orders only 16 of 21 clear pairs rightly, so it doesn't predict selectivities. Its 22 activation energies are 30 kJ/mol (51%) too low on average. No molecule tested an oxidation, fluoride's attack on Si, or any bond of Si or Ge but Si–O, and nothing tested HfO₂, ZrO₂, a low-k film or any III–V compound but AlN. For four reactions of fluoroborates, ωB97M-V's barriers are 16 kJ/mol (17%) off on average. In our own tests, three new searches in place of the one, with an earlier and less thorough way of following them up, moved 102 barriers by 4 kJ/mol (6%) on average, 13 of them by over 10, and by at most 26. Converging and vibrating the structures again in a triple-zeta basis on every atom moved 21 smaller cases' barriers by 1.2 kJ/mol (1.4%) on average, and by at most 4. The forces leave out the grid's response. Adding it, on a finer grid, moved 34 structures' free energies by 0.3 kJ/mol on average (0.4% of a typical barrier), and by at most 3.", "separate_reactants": {"about": "The zero of every level is the cluster alone at 1 mol/L, and the etchant together with its waters at 1 mol/L, each in the continuum. That leaves out the coming together of HF and H₃O⁺ from a dilute bath, whose free energy is +21 kJ/mol by ωB97M-V at 1 mol/L, from three waters round each.", "cluster": {"centre": "B2", "centre's_charge": 0.99, "centre's_neighbours": [{"atoms": "B2–O4", "group": "O(Si), which leaves", "length_ang": 1.375, "bond_order": 0.94, "charge": -0.89, "hydrogen_bonds_accepted": 0}, {"atoms": "B2–O1", "group": "OH", "length_ang": 1.367, "bond_order": 1.01, "charge": -0.75, "hydrogen_bonds_accepted": 0, "angle_from_the_leaving_atom": 121}, {"atoms": "B2–O3", "group": "OH", "length_ang": 1.369, "bond_order": 1.0, "charge": -0.75, "hydrogen_bonds_accepted": 0, "angle_from_the_leaving_atom": 119}], "highest_filled_eV": -11.565, "lowest_empty_eV": 0.49}, "etchant_with_its_waters": {"molecules": "HF + H₃O⁺ + 3 H₂O", "highest_filled_eV": -12.274, "imaginary_modes_counted_as_real_per_cm": ["30i"]}}, "mechanism": "associative: the centre takes a new group, and the bond breaks afterwards", "lowest_path_found": [{"point": "the reactants' complex", "molecules": "BSiH₅O₆ + F⁻ + 2 H₃O⁺ + 2 H₂O", "free_energy_at_25_C_kJ_per_mol": {"ωB97M-V": 26.8, "PBE0-D3(BJ)": 19.5, "r²SCAN-D4": 19.2, "LC-ωPBE-D3(BJ)": 27.2, "CCSD(T)": 30.5, "ωB97M-V in C-PCM": 29.6}, "energy_without_thermal_terms_by_ωB97M-V_kJ_per_mol": -47.2, "centre": "B6", "centre's_charge": 1.0, "centre's_neighbours": [{"atoms": "B6–O5", "group": "O(Si), which leaves", "length_ang": 1.364, "bond_order": 0.96, "charge": -0.87, "hydrogen_bonds_accepted": 0}, {"atoms": "B6–O7", "group": "OH", "length_ang": 1.38, "bond_order": 0.95, "charge": -0.71, "hydrogen_bonds_accepted": 1, "angle_from_the_leaving_atom": 120}, {"atoms": "B6–O8", "group": "OH", "length_ang": 1.364, "bond_order": 1.03, "charge": -0.74, "hydrogen_bonds_accepted": 0, "angle_from_the_leaving_atom": 121}]}, {"point": "saddle 1", "what": "Between the two ends of its descents, B6–F9 forms and H19 moves from F9 to O11.", "unstable_mode_per_cm": "375i", "that_mode_mostly_changes": ["F9–H19", "B6–F9", "O11–H19"], "free_energy_at_25_C_kJ_per_mol": {"ωB97M-V": 46.7, "PBE0-D3(BJ)": 45.9, "r²SCAN-D4": 42.7, "LC-ωPBE-D3(BJ)": 49.6, "CCSD(T)": 54.0, "ωB97M-V in C-PCM": 44.9}, "energy_without_thermal_terms_by_ωB97M-V_kJ_per_mol": -20.0, "centre": "B6", "centre's_charge": 0.95, "centre's_neighbours": [{"atoms": "B6–O5", "group": "O(Si), which leaves", "length_ang": 1.394, "bond_order": 0.88, "charge": -0.88, "hydrogen_bonds_accepted": 0}, {"atoms": "B6–O7", "group": "OH", "length_ang": 1.385, "bond_order": 0.96, "charge": -0.76, "hydrogen_bonds_accepted": 0, "angle_from_the_leaving_atom": 119}, {"atoms": "B6–O8", "group": "OH", "length_ang": 1.406, "bond_order": 0.88, "charge": -0.71, "hydrogen_bonds_accepted": 1, "angle_from_the_leaving_atom": 117}, {"atoms": "B6–F9", "group": "F", "length_ang": 1.945, "bond_order": 0.27, "charge": -0.55, "hydrogen_bonds_accepted": 1, "angle_from_the_leaving_atom": 98}], "other_changing_bonds": [{"atoms": "F9–H19", "length_ang": 1.18, "bond_order": 0.37}, {"atoms": "O11–H19", "length_ang": 1.17, "bond_order": 0.45}]}, {"point": "intermediate 1", "what": "an adduct", "molecules": "BSiH₅O₆F⁻ + 2 H₃O⁺ + 2 H₂O", "free_energy_at_25_C_kJ_per_mol": {"ωB97M-V": 16.4, "PBE0-D3(BJ)": 14.9, "r²SCAN-D4": 10.3, "LC-ωPBE-D3(BJ)": 17.5, "CCSD(T)": 21.3, "ωB97M-V in C-PCM": 16.6}, "energy_without_thermal_terms_by_ωB97M-V_kJ_per_mol": -55.6, "centre": "B6", "centre's_charge": 0.95, "centre's_neighbours": [{"atoms": "B6–O5", "group": "O(Si), which leaves", "length_ang": 1.468, "bond_order": 0.75, "charge": -0.9, "hydrogen_bonds_accepted": 1}, {"atoms": "B6–O7", "group": "OH", "length_ang": 1.462, "bond_order": 0.77, "charge": -0.72, "hydrogen_bonds_accepted": 1, "angle_from_the_leaving_atom": 108}, {"atoms": "B6–O8", "group": "OH", "length_ang": 1.471, "bond_order": 0.75, "charge": -0.72, "hydrogen_bonds_accepted": 1, "angle_from_the_leaving_atom": 111}, {"atoms": "B6–F9", "group": "F", "length_ang": 1.436, "bond_order": 0.71, "charge": -0.51, "hydrogen_bonds_accepted": 0, "angle_from_the_leaving_atom": 109}]}, {"point": "saddle 2", "what": "Between the two ends of its descents, H28 moves from O13 to O8.", "unstable_mode_per_cm": "465i", "that_mode_mostly_changes": ["O8–H28", "O13–H28"], "free_energy_at_25_C_kJ_per_mol": {"ωB97M-V": 10.0, "PBE0-D3(BJ)": 8.4, "r²SCAN-D4": 3.7, "LC-ωPBE-D3(BJ)": 10.8, "CCSD(T)": 14.8, "ωB97M-V in C-PCM": 9.2}, "energy_without_thermal_terms_by_ωB97M-V_kJ_per_mol": -56.1, "note": "By ωB97M-V, with the thermal terms, it lies under a neighbouring minimum, and so is no barrier from that side.", "centre": "B6", "centre's_charge": 0.96, "centre's_neighbours": [{"atoms": "B6–O5", "group": "O(Si), which leaves", "length_ang": 1.459, "bond_order": 0.77, "charge": -0.9, "hydrogen_bonds_accepted": 1}, {"atoms": "B6–O7", "group": "OH", "length_ang": 1.455, "bond_order": 0.78, "charge": -0.72, "hydrogen_bonds_accepted": 1, "angle_from_the_leaving_atom": 109}, {"atoms": "B6–O8", "group": "OH", "length_ang": 1.493, "bond_order": 0.7, "charge": -0.67, "hydrogen_bonds_accepted": 1, "angle_from_the_leaving_atom": 111}, {"atoms": "B6–F9", "group": "F", "length_ang": 1.428, "bond_order": 0.72, "charge": -0.5, "hydrogen_bonds_accepted": 0, "angle_from_the_leaving_atom": 110}], "other_changing_bonds": [{"atoms": "O8–H28", "length_ang": 1.248, "bond_order": 0.37}, {"atoms": "O13–H28", "length_ang": 1.172, "bond_order": 0.45}]}, {"point": "intermediate 2", "what": "an adduct", "molecules": "BSiH₆O₆F + H₃O⁺ + 3 H₂O", "free_energy_at_25_C_kJ_per_mol": {"ωB97M-V": 4.5, "PBE0-D3(BJ)": 4.5, "r²SCAN-D4": 2.9, "LC-ωPBE-D3(BJ)": 6.3, "CCSD(T)": 6.5, "ωB97M-V in C-PCM": 2.3}, "energy_without_thermal_terms_by_ωB97M-V_kJ_per_mol": -68.4, "centre": "B6", "centre's_charge": 0.98, "centre's_neighbours": [{"atoms": "B6–O5", "group": "O(Si), which leaves", "length_ang": 1.423, "bond_order": 0.83, "charge": -0.9, "hydrogen_bonds_accepted": 0}, {"atoms": "B6–O7", "group": "OH₂", "length_ang": 1.539, "bond_order": 0.61, "charge": -0.62, "hydrogen_bonds_accepted": 0, "angle_from_the_leaving_atom": 112}, {"atoms": "B6–O8", "group": "OH", "length_ang": 1.456, "bond_order": 0.78, "charge": -0.71, "hydrogen_bonds_accepted": 1, "angle_from_the_leaving_atom": 108}, {"atoms": "B6–F9", "group": "F", "length_ang": 1.414, "bond_order": 0.73, "charge": -0.51, "hydrogen_bonds_accepted": 0, "angle_from_the_leaving_atom": 113}]}, {"point": "saddle 3", "what": "Between the two ends of its descents, B6–O5 breaks, H17 moves from O7 to O11 and H22 moves from O10 to O5.", "unstable_mode_per_cm": "199i", "that_mode_mostly_changes": ["O5–B6"], "free_energy_at_25_C_kJ_per_mol": {"ωB97M-V": 42.1, "PBE0-D3(BJ)": 45.7, "r²SCAN-D4": 42.4, "LC-ωPBE-D3(BJ)": 50.7, "CCSD(T)": 43.8, "ωB97M-V in C-PCM": 41.2}, "energy_without_thermal_terms_by_ωB97M-V_kJ_per_mol": -27.3, "centre": "B6", "centre's_charge": 1.0, "centre's_neighbours": [{"atoms": "B6–O5", "group": "OH(Si), which leaves", "length_ang": 1.932, "bond_order": 0.3, "charge": -0.84, "hydrogen_bonds_accepted": 0}, {"atoms": "B6–O7", "group": "OH", "length_ang": 1.399, "bond_order": 0.89, "charge": -0.73, "hydrogen_bonds_accepted": 1, "angle_from_the_leaving_atom": 102}, {"atoms": "B6–O8", "group": "OH", "length_ang": 1.381, "bond_order": 0.97, "charge": -0.76, "hydrogen_bonds_accepted": 0, "angle_from_the_leaving_atom": 102}, {"atoms": "B6–F9", "group": "F", "length_ang": 1.377, "bond_order": 0.78, "charge": -0.47, "hydrogen_bonds_accepted": 0, "angle_from_the_leaving_atom": 97}], "other_changing_bonds": [{"atoms": "O5–H22", "length_ang": 1.026, "bond_order": 0.64}, {"atoms": "O7–H17", "length_ang": 1.511, "bond_order": 0.18}, {"atoms": "O10–H22", "length_ang": 1.529, "bond_order": 0.18}, {"atoms": "O11–H17", "length_ang": 1.036, "bond_order": 0.63}]}, {"point": "the products' complex", "molecules": "SiH₄O₄ + BH₂O₂F + H₃O⁺ + 3 H₂O", "free_energy_at_25_C_kJ_per_mol": {"ωB97M-V": 22.4, "PBE0-D3(BJ)": 24.3, "r²SCAN-D4": 24.4, "LC-ωPBE-D3(BJ)": 31.5, "CCSD(T)": 21.5, "ωB97M-V in C-PCM": 26.3}, "energy_without_thermal_terms_by_ωB97M-V_kJ_per_mol": -52.6, "centre": "B6", "centre's_charge": 1.06, "centre's_neighbours": [{"atoms": "B6–O5", "group": "OH(Si), which leaves", "length_ang": 2.943, "bond_order": 0.04, "charge": -0.91, "hydrogen_bonds_accepted": 0}, {"atoms": "B6–O7", "group": "OH", "length_ang": 1.371, "bond_order": 0.97, "charge": -0.72, "hydrogen_bonds_accepted": 1}, {"atoms": "B6–O8", "group": "OH", "length_ang": 1.348, "bond_order": 1.04, "charge": -0.73, "hydrogen_bonds_accepted": 1}, {"atoms": "B6–F9", "group": "F", "length_ang": 1.349, "bond_order": 0.84, "charge": -0.45, "hydrogen_bonds_accepted": 0}]}], "barrier": {"at_25_C_kJ_per_mol": {"ωB97M-V": 46.7, "PBE0-D3(BJ)": 45.9, "r²SCAN-D4": 42.7, "LC-ωPBE-D3(BJ)": 50.7, "CCSD(T)": 54.0, "ωB97M-V in C-PCM": 44.9}, "range_over_the_methods_kJ_per_mol": 11.3, "that_range_as_percent_of_ωB97M-V's_barrier": 24, "by_ωB97M-V_it_runs": "from the separate reactants to saddle 1", "its_parts_by_ωB97M-V_kJ_per_mol": {"energy_in_a_vacuum": -56.2, "the_continuum": 36.1, "zero_point_energy": 9.2, "thermal_enthalpy": -1.5, "minus_T_times_entropy": 59.0}, "the_same_rise_by_the_structures'_B3LYP-D4_kJ_per_mol": 36.2}, "rates": [{"celsius": 25, "barrier_by_ωB97M-V_kJ_per_mol": 46.7, "log10_of_the_rate_per_second_with_1_mol_per_L_of_etchant_with_its_parts_together": {"ωB97M-V": 4.6, "PBE0-D3(BJ)": 4.8, "r²SCAN-D4": 5.3, "LC-ωPBE-D3(BJ)": 3.9, "CCSD(T)": 3.3, "ωB97M-V in C-PCM": 4.9}}, {"celsius": 80, "barrier_by_ωB97M-V_kJ_per_mol": 57.7, "log10_of_the_rate_per_second_with_1_mol_per_L_of_etchant_with_its_parts_together": {"ωB97M-V": 4.3, "PBE0-D3(BJ)": 4.5, "r²SCAN-D4": 4.9, "LC-ωPBE-D3(BJ)": 3.8, "CCSD(T)": 3.3, "ωB97M-V in C-PCM": 4.6}}], "another_path": {"mechanism": "associative: the centre takes a new group, and the bond breaks afterwards", "points": ["the reactants' complex", "saddle 1", "intermediate 1", {"point": "saddle 4", "what": "Between the two ends of its descents, H22 moves from O10 to O5.", "unstable_mode_per_cm": "385i", "that_mode_mostly_changes": ["O10–H22", "O5–H22"], "free_energy_at_25_C_kJ_per_mol": {"ωB97M-V": 26.9, "PBE0-D3(BJ)": 25.1, "r²SCAN-D4": 23.1, "LC-ωPBE-D3(BJ)": 26.8, "CCSD(T)": 31.2, "ωB97M-V in C-PCM": 28.9}, "energy_without_thermal_terms_by_ωB97M-V_kJ_per_mol": -41.4, "note": "By ωB97M-V, with the thermal terms, it lies under a neighbouring minimum, and so is no barrier from that side.", "centre": "B6", "centre's_charge": 0.97, "centre's_neighbours": [{"atoms": "B6–O5", "group": "OH(Si), which leaves", "length_ang": 1.543, "bond_order": 0.61, "charge": -0.81, "hydrogen_bonds_accepted": 0}, {"atoms": "B6–O7", "group": "OH", "length_ang": 1.453, "bond_order": 0.78, "charge": -0.73, "hydrogen_bonds_accepted": 1, "angle_from_the_leaving_atom": 106}, {"atoms": "B6–O8", "group": "OH", "length_ang": 1.438, "bond_order": 0.84, "charge": -0.78, "hydrogen_bonds_accepted": 1, "angle_from_the_leaving_atom": 111}, {"atoms": "B6–F9", "group": "F", "length_ang": 1.414, "bond_order": 0.73, "charge": -0.51, "hydrogen_bonds_accepted": 0, "angle_from_the_leaving_atom": 105}], "other_changing_bonds": [{"atoms": "O5–H22", "length_ang": 1.16, "bond_order": 0.45}, {"atoms": "O10–H22", "length_ang": 1.261, "bond_order": 0.37}]}, {"point": "intermediate 3", "what": "an adduct", "molecules": "BSiH₆O₆F + H₃O⁺ + 3 H₂O", "free_energy_at_25_C_kJ_per_mol": {"ωB97M-V": 28.4, "PBE0-D3(BJ)": 27.8, "r²SCAN-D4": 26.5, "LC-ωPBE-D3(BJ)": 29.3, "CCSD(T)": 31.6, "ωB97M-V in C-PCM": 28.4}, "energy_without_thermal_terms_by_ωB97M-V_kJ_per_mol": -42.5, "centre": "B6", "centre's_charge": 0.98, "centre's_neighbours": [{"atoms": "B6–O5", "group": "OH(Si), which leaves", "length_ang": 1.561, "bond_order": 0.59, "charge": -0.78, "hydrogen_bonds_accepted": 0}, {"atoms": "B6–O7", "group": "OH", "length_ang": 1.448, "bond_order": 0.79, "charge": -0.73, "hydrogen_bonds_accepted": 1, "angle_from_the_leaving_atom": 105}, {"atoms": "B6–O8", "group": "OH", "length_ang": 1.434, "bond_order": 0.84, "charge": -0.77, "hydrogen_bonds_accepted": 1, "angle_from_the_leaving_atom": 110}, {"atoms": "B6–F9", "group": "F", "length_ang": 1.41, "bond_order": 0.74, "charge": -0.51, "hydrogen_bonds_accepted": 0, "angle_from_the_leaving_atom": 104}]}, {"point": "saddle 5", "what": "Between the two ends of its descents, B6–O5 breaks.", "unstable_mode_per_cm": "196i", "that_mode_mostly_changes": ["O5–B6"], "free_energy_at_25_C_kJ_per_mol": {"ωB97M-V": 40.2, "PBE0-D3(BJ)": 45.1, "r²SCAN-D4": 41.8, "LC-ωPBE-D3(BJ)": 51.0, "CCSD(T)": 44.1, "ωB97M-V in C-PCM": 43.7}, "energy_without_thermal_terms_by_ωB97M-V_kJ_per_mol": -40.9, "centre": "B6", "centre's_charge": 1.01, "centre's_neighbours": [{"atoms": "B6–O5", "group": "OH(Si), which leaves", "length_ang": 1.963, "bond_order": 0.28, "charge": -0.83, "hydrogen_bonds_accepted": 0}, {"atoms": "B6–O7", "group": "OH", "length_ang": 1.38, "bond_order": 0.96, "charge": -0.76, "hydrogen_bonds_accepted": 0, "angle_from_the_leaving_atom": 101}, {"atoms": "B6–O8", "group": "OH", "length_ang": 1.399, "bond_order": 0.89, "charge": -0.72, "hydrogen_bonds_accepted": 1, "angle_from_the_leaving_atom": 102}, {"atoms": "B6–F9", "group": "F", "length_ang": 1.369, "bond_order": 0.8, "charge": -0.47, "hydrogen_bonds_accepted": 0, "angle_from_the_leaving_atom": 95}]}, "the products' complex"], "barrier_at_25_C_kJ_per_mol": {"ωB97M-V": 46.7, "PBE0-D3(BJ)": 45.9, "r²SCAN-D4": 42.7, "LC-ωPBE-D3(BJ)": 51.0, "CCSD(T)": 54.0, "ωB97M-V in C-PCM": 44.9}}, "a_third_path": {"mechanism": "associative: the centre takes a new group, and the bond breaks afterwards", "points": ["the reactants' complex", "saddle 1", "intermediate 1", "saddle 2", "intermediate 2", {"point": "saddle 6", "what": "Between the two ends of its descents, H22 moves from O10 to O5.", "unstable_mode_per_cm": "392i", "that_mode_mostly_changes": ["O10–H22", "O5–H22"], "free_energy_at_25_C_kJ_per_mol": {"ωB97M-V": 20.3, "PBE0-D3(BJ)": 22.5, "r²SCAN-D4": 18.5, "LC-ωPBE-D3(BJ)": 23.2, "CCSD(T)": 23.3, "ωB97M-V in C-PCM": 23.1}, "energy_without_thermal_terms_by_ωB97M-V_kJ_per_mol": -45.5, "note": "By ωB97M-V, with the thermal terms, it lies under a neighbouring minimum, and so is no barrier from that side.", "centre": "B6", "centre's_charge": 0.98, "centre's_neighbours": [{"atoms": "B6–O5", "group": "OH(Si), which leaves", "length_ang": 1.53, "bond_order": 0.63, "charge": -0.81, "hydrogen_bonds_accepted": 0}, {"atoms": "B6–O7", "group": "OH₂", "length_ang": 1.505, "bond_order": 0.66, "charge": -0.61, "hydrogen_bonds_accepted": 0, "angle_from_the_leaving_atom": 108}, {"atoms": "B6–O8", "group": "OH", "length_ang": 1.406, "bond_order": 0.92, "charge": -0.78, "hydrogen_bonds_accepted": 0, "angle_from_the_leaving_atom": 112}, {"atoms": "B6–F9", "group": "F", "length_ang": 1.411, "bond_order": 0.73, "charge": -0.49, "hydrogen_bonds_accepted": 0, "angle_from_the_leaving_atom": 105}], "other_changing_bonds": [{"atoms": "O5–H22", "length_ang": 1.151, "bond_order": 0.46}, {"atoms": "O10–H22", "length_ang": 1.275, "bond_order": 0.35}], "other_imaginary_modes_counted_as_real_per_cm": ["29i"]}, {"point": "intermediate 4", "what": "an adduct", "molecules": "BSiH₇O₆F⁺ + 4 H₂O", "free_energy_at_25_C_kJ_per_mol": {"ωB97M-V": 24.2, "PBE0-D3(BJ)": 27.8, "r²SCAN-D4": 25.0, "LC-ωPBE-D3(BJ)": 28.3, "CCSD(T)": 24.7, "ωB97M-V in C-PCM": 27.7}, "energy_without_thermal_terms_by_ωB97M-V_kJ_per_mol": -47.9, "centre": "B6", "centre's_charge": 0.99, "centre's_neighbours": [{"atoms": "B6–O5", "group": "OH(Si), which leaves", "length_ang": 1.551, "bond_order": 0.59, "charge": -0.77, "hydrogen_bonds_accepted": 0}, {"atoms": "B6–O7", "group": "OH₂", "length_ang": 1.497, "bond_order": 0.67, "charge": -0.61, "hydrogen_bonds_accepted": 0, "angle_from_the_leaving_atom": 108}, {"atoms": "B6–O8", "group": "OH", "length_ang": 1.403, "bond_order": 0.92, "charge": -0.78, "hydrogen_bonds_accepted": 0, "angle_from_the_leaving_atom": 111}, {"atoms": "B6–F9", "group": "F", "length_ang": 1.401, "bond_order": 0.75, "charge": -0.49, "hydrogen_bonds_accepted": 0, "angle_from_the_leaving_atom": 105}]}, {"point": "saddle 7", "what": "Between the two ends of its descents, B6–O5 breaks and H19 moves from O7 to O13.", "unstable_mode_per_cm": "203i", "that_mode_mostly_changes": ["O5–B6"], "free_energy_at_25_C_kJ_per_mol": {"ωB97M-V": 41.5, "PBE0-D3(BJ)": 46.9, "r²SCAN-D4": 43.4, "LC-ωPBE-D3(BJ)": 50.6, "CCSD(T)": 44.2, "ωB97M-V in C-PCM": 46.8}, "energy_without_thermal_terms_by_ωB97M-V_kJ_per_mol": -29.8, "centre": "B6", "centre's_charge": 1.0, "centre's_neighbours": [{"atoms": "B6–O5", "group": "OH(Si), which leaves", "length_ang": 1.964, "bond_order": 0.28, "charge": -0.83, "hydrogen_bonds_accepted": 0}, {"atoms": "B6–O7", "group": "OH", "length_ang": 1.399, "bond_order": 0.88, "charge": -0.71, "hydrogen_bonds_accepted": 1, "angle_from_the_leaving_atom": 102}, {"atoms": "B6–O8", "group": "OH", "length_ang": 1.378, "bond_order": 0.97, "charge": -0.76, "hydrogen_bonds_accepted": 0, "angle_from_the_leaving_atom": 101}, {"atoms": "B6–F9", "group": "F", "length_ang": 1.372, "bond_order": 0.8, "charge": -0.47, "hydrogen_bonds_accepted": 0, "angle_from_the_leaving_atom": 96}], "other_changing_bonds": [{"atoms": "O7–H19", "length_ang": 1.452, "bond_order": 0.21}, {"atoms": "O13–H19", "length_ang": 1.054, "bond_order": 0.6}]}, "the products' complex"], "barrier_at_25_C_kJ_per_mol": {"ωB97M-V": 46.7, "PBE0-D3(BJ)": 46.9, "r²SCAN-D4": 43.4, "LC-ωPBE-D3(BJ)": 50.6, "CCSD(T)": 54.0, "ωB97M-V in C-PCM": 46.8}}, "net_reaction": {"about": "That bond's reaction with the neutral reagent, between separate molecules in the continuum with no explicit water, each at 1 mol/L but for water, which is pure. Against eight measured equilibria, ωB97M-V's net reactions are 28 kJ/mol (109%) too favourable for the four in which HF replaces a borate's OH, and 6 (47%) off on average for the rest. Against the NBS tables (Wagman et al., J. Phys. Chem. Ref. Data 11, Suppl. 2, 1982), ωB97M-V in SMD hydrates a lone HF 14 kJ/mol (43%) too weakly, and a water 4 kJ/mol (16%) too strongly, which by itself makes the side with HF too high.", "smiles": "F + OB(O)O[Si](O)(O)O >> OB(O)F + O[Si](O)(O)O", "free_energy_at_25_C_kJ_per_mol": {"ωB97M-V": -24.8, "PBE0-D3(BJ)": -24.6, "r²SCAN-D4": -27.4, "LC-ωPBE-D3(BJ)": -23.5, "CCSD(T)": -23.3, "ωB97M-V in C-PCM": -20.8}, "energy_without_thermal_terms_by_ωB97M-V_kJ_per_mol": -15.8}, "other_saddles_or_held_points": {"about": "These are the structures' own B3LYP-D4 energies, with no thermal terms, above the reactants' complex. None is on the paths above.", "list": [{"between": ["the reactants' complex", "intermediate 2"], "is_a_saddle": true, "energy_kJ_per_mol": 39.3, "changing_bonds_ang": ["B–F 1.96", "O–H 1.47", "F–H 1.18", "O–H 1.05", "O–H 1.17"]}]}, "starts_in_the_search": 9713, "series": ["B–OSi(OH)₃, with OH or F on the centre, in which what changes is the number of F groups on the centre", "B(OH)₂ bound to a bridge, in which what changes is the group that leaves", "B(OH)₂–OSi(OH)₃ with each etchant"], "structures_ang": {"the separate cluster": ["O 2.422 1.452 0.560", "B 1.533 0.458 0.258", "O 1.956 -0.838 0.142", "O 0.203 0.745 0.060", "Si -1.135 -0.137 -0.262", "O -1.400 -1.011 1.094", "O -0.992 -1.056 -1.603", "O -2.360 0.864 -0.652", "H 2.009 2.328 0.617", "H 2.907 -0.954 0.293", "H -2.158 -1.614 1.121", "H -0.351 -1.783 -1.606", "H -2.633 1.546 -0.021"], "the reactants' complex": ["O 2.188 2.269 2.132", "Si 1.470 1.113 1.236", "O -0.172 1.300 1.182", "O 2.016 1.166 -0.278", "O 1.845 -0.259 2.026", "B 1.500 -1.562 2.240", "O 0.466 -2.129 1.525", "O 2.159 -2.326 3.158", "F 1.049 -0.315 -2.155", "O -1.814 1.610 -0.832", "O -0.396 1.730 -2.897", "O -2.853 -0.807 -0.969", "O -0.381 -1.820 -0.980", "H 2.115 3.194 1.853", "H -0.680 1.286 2.009", "H 1.657 0.576 -0.998", "H 0.291 -3.053 1.767", "H 2.863 -1.846 3.621", "H 0.265 -1.131 -1.523", "H -1.164 1.527 -0.064", "H -1.247 1.696 -1.717", "H -2.292 0.726 -0.885", "H -0.901 1.561 -3.709", "H 0.178 0.930 -2.756", "H -3.373 -1.006 -1.766", "H -3.409 -1.076 -0.218", "H -0.065 -1.889 -0.034", "H -1.317 -1.466 -0.968"], "saddle 1": ["O -3.708 -0.534 -0.133", "Si -2.120 -0.300 0.144", "O -1.949 -0.127 1.763", "O -1.547 1.086 -0.527", "O -1.255 -1.492 -0.496", "B -0.061 -2.212 -0.474", "O -0.069 -3.548 -0.840", "O 0.900 -1.833 0.479", "F 0.755 -1.459 -2.071", "O 2.590 1.913 -0.771", "O 0.542 0.878 -2.183", "O 0.042 1.505 2.700", "O 1.839 0.434 1.278", "H -4.010 -0.801 -1.015", "H -2.313 -0.790 2.371", "H -1.989 1.934 -0.366", "H -0.830 -3.777 -1.392", "H 1.621 -2.476 0.559", "H 0.670 -0.284 -2.137", "H 3.488 1.717 -1.088", "H 2.125 1.018 0.510", "H 2.567 2.874 -0.628", "H 1.322 1.297 -1.729", "H -0.246 1.076 -1.608", "H -0.158 2.422 2.454", "H -0.757 0.983 2.447", "H 1.113 0.923 1.841", "H 1.439 -0.428 0.913"], "intermediate 1": ["O 1.373 2.707 1.993", "Si 1.542 1.441 0.973", "O 1.680 1.920 -0.603", "O 2.936 0.676 1.328", "O 0.271 0.441 1.002", "B -1.174 0.690 1.072", "O -1.724 0.604 -0.280", "O -1.854 -0.310 1.910", "F -1.400 1.994 1.630", "O 0.564 -2.095 -0.088", "O -0.169 0.937 -2.191", "O 0.518 -1.511 -2.824", "O -1.636 -2.604 0.981", "H 0.461 3.012 2.138", "H 2.365 2.550 -0.875", "H 3.116 0.422 2.246", "H -0.892 0.805 -1.430", "H -1.559 -0.281 2.833", "H -2.652 0.874 -0.343", "H -0.729 -2.495 0.449", "H 0.539 -1.982 -1.065", "H 0.588 -1.178 0.272", "H 0.116 0.013 -2.490", "H 0.613 1.353 -1.716", "H 1.372 -1.605 -3.278", "H -0.126 -1.970 -3.389", "H -2.348 -2.771 0.338", "H -1.791 -1.636 1.407"], "saddle 2": ["O 1.377 2.694 2.008", "Si 1.537 1.438 0.974", "O 1.668 1.930 -0.597", "O 2.928 0.664 1.319", "O 0.264 0.442 0.998", "B -1.173 0.687 1.053", "O -1.727 0.585 -0.289", "O -1.853 -0.333 1.904", "F -1.427 1.970 1.628", "O 0.587 -2.118 -0.111", "O -0.159 0.934 -2.202", "O 0.545 -1.492 -2.862", "O -1.659 -2.586 1.046", "H 0.473 3.021 2.152", "H 2.351 2.564 -0.867", "H 3.114 0.406 2.235", "H -0.882 0.793 -1.452", "H -1.562 -0.309 2.830", "H -2.656 0.853 -0.352", "H -0.795 -2.522 0.499", "H 0.561 -1.998 -1.085", "H 0.600 -1.204 0.250", "H 0.134 0.013 -2.507", "H 0.617 1.355 -1.720", "H 1.404 -1.570 -3.311", "H -0.091 -1.942 -3.443", "H -2.383 -2.771 0.424", "H -1.792 -1.504 1.478"], "intermediate 2": ["O 1.302 1.988 0.593", "Si 1.474 1.269 -0.883", "O 0.642 2.028 -2.061", "O 3.067 1.391 -1.242", "O 0.992 -0.240 -0.635", "B 0.085 -1.265 -1.027", "O -1.384 -0.840 -0.852", "O 0.315 -2.422 -0.174", "F 0.186 -1.593 -2.398", "O 0.366 0.439 2.593", "O -1.956 1.189 -2.447", "O 1.103 -1.960 2.126", "O -2.088 -0.140 1.501", "H 1.602 2.900 0.727", "H -0.304 1.797 -2.212", "H 3.358 1.173 -2.140", "H -1.673 -0.104 -1.469", "H -0.340 -3.129 -0.277", "H -1.657 -0.577 0.105", "H 0.759 1.077 1.943", "H 0.734 -2.188 1.144", "H 0.527 0.798 3.480", "H -2.671 1.774 -2.147", "H -2.175 0.959 -3.366", "H 0.668 -2.553 2.764", "H 0.832 -0.992 2.358", "H -1.269 0.092 2.001", "H -2.496 -0.870 1.993"], "saddle 3": ["O 1.632 2.277 2.524", "Si 1.721 1.101 1.407", "O 1.871 1.692 -0.128", "O 3.015 0.226 1.853", "O 0.341 0.222 1.358", "B -1.486 0.845 1.271", "O -1.798 0.626 -0.075", "O -2.078 0.130 2.293", "F -1.227 2.164 1.568", "O 0.273 -2.275 0.833", "O -0.100 1.343 -1.822", "O 0.044 -0.932 -3.076", "O -1.655 -1.884 -1.057", "H 0.826 2.815 2.558", "H 2.575 2.324 -0.345", "H 3.414 -0.404 1.234", "H -0.840 1.123 -1.131", "H -2.412 -0.737 2.020", "H -1.922 -0.322 -0.334", "H -0.028 -2.805 1.587", "H -0.466 -2.297 0.176", "H 0.356 -0.789 1.185", "H 0.030 0.489 -2.357", "H 0.728 1.498 -1.269", "H -0.219 -0.903 -4.011", "H 0.916 -1.361 -3.067", "H -1.146 -1.677 -1.873", "H -2.365 -2.488 -1.322"], "the products' complex": ["O -0.332 -0.588 -3.850", "Si 0.065 -0.504 -2.262", "O 0.637 1.017 -2.130", "O 1.167 -1.674 -1.950", "O -1.186 -0.782 -1.244", "B -0.302 -2.079 1.245", "O -0.864 -1.141 2.072", "O 0.976 -2.019 0.821", "F -1.037 -3.147 0.872", "O 2.649 -0.086 1.651", "O 1.322 1.882 0.376", "O -2.683 1.430 -0.493", "O -0.942 1.449 1.435", "H -0.672 -1.427 -4.194", "H 0.921 1.346 -1.245", "H 1.227 -1.944 -1.009", "H -1.764 -1.364 2.364", "H 1.537 -1.281 1.179", "H -0.885 0.488 1.710", "H 3.553 -0.298 1.365", "H -1.792 -0.036 -1.041", "H 2.707 0.036 2.613", "H 1.921 1.238 0.838", "H 1.713 2.763 0.489", "H -2.652 2.189 -1.099", "H -3.614 1.340 -0.230", "H -0.027 1.691 1.014", "H -1.645 1.500 0.702"], "saddle 4": ["O 2.046 -0.575 0.408", "Si 0.836 -1.487 0.971", "O 0.602 -2.842 0.102", "O 1.264 -1.732 2.525", "O -0.631 -0.675 0.947", "B -1.884 -1.009 0.110", "O -1.648 -0.425 -1.199", "O -2.068 -2.431 0.001", "F -2.954 -0.382 0.790", "O -0.756 1.494 2.014", "O -0.065 1.388 -1.860", "O 0.360 3.052 0.139", "O 2.156 0.052 -2.249", "H 2.114 -0.379 -0.556", "H -0.354 -3.016 -0.077", "H 0.670 -2.231 3.106", "H 0.805 0.916 -2.058", "H -2.471 -2.807 0.798", "H -0.252 1.509 2.845", "H -0.750 0.655 -1.551", "H -0.315 2.140 1.396", "H -0.691 0.355 1.476", "H -2.352 -0.610 -1.837", "H 0.099 2.033 -1.103", "H -0.057 3.921 0.011", "H 1.306 3.236 0.270", "H 2.933 0.546 -2.559", "H 2.059 -0.697 -2.861"], "intermediate 3": ["O 2.038 -0.568 0.408", "Si 0.843 -1.492 0.976", "O 0.598 -2.842 0.108", "O 1.266 -1.729 2.530", "O -0.639 -0.686 0.952", "B -1.905 -1.020 0.102", "O -1.661 -0.418 -1.193", "O -2.067 -2.440 -0.012", "F -2.967 -0.405 0.796", "O -0.750 1.515 2.042", "O -0.066 1.394 -1.856", "O 0.374 3.069 0.119", "O 2.152 0.053 -2.243", "H 2.108 -0.374 -0.557", "H -0.357 -3.016 -0.076", "H 0.680 -2.236 3.112", "H 0.802 0.919 -2.054", "H -2.481 -2.825 0.775", "H -0.237 1.539 2.866", "H -0.750 0.667 -1.546", "H -0.311 2.153 1.423", "H -0.693 0.279 1.454", "H -2.342 -0.625 -1.849", "H 0.101 2.045 -1.101", "H -0.039 3.939 -0.016", "H 1.321 3.250 0.243", "H 2.930 0.547 -2.550", "H 2.056 -0.695 -2.857"], "saddle 5": ["O -0.430 -0.850 -1.897", "Si 1.068 -0.617 -1.323", "O 1.543 -2.003 -0.587", "O 2.076 -0.254 -2.546", "O 1.124 0.630 -0.232", "B 0.636 2.471 -0.707", "O 1.314 2.634 -1.898", "O -0.761 2.403 -0.750", "F 1.127 3.032 0.441", "O -2.267 -1.329 0.080", "O -1.917 0.997 1.107", "O 0.219 0.074 2.229", "O -0.289 -2.496 1.543", "H -1.166 -1.035 -1.266", "H 2.445 -2.065 -0.235", "H 2.088 0.671 -2.842", "H 2.252 2.843 -1.776", "H -1.114 2.207 -1.632", "H 0.883 0.444 0.717", "H -1.714 -1.907 0.665", "H -3.126 -1.765 -0.030", "H 0.642 0.309 3.069", "H -1.128 0.741 1.694", "H -1.522 1.574 0.368", "H -2.187 0.108 0.677", "H 0.084 -0.907 2.217", "H -0.283 -3.320 2.055", "H 0.405 -2.590 0.857"], "saddle 6": ["O 0.488 2.053 2.993", "Si 0.977 1.105 1.768", "O 1.805 1.923 0.646", "O 1.914 -0.077 2.373", "O -0.341 0.350 1.046", "B -1.523 1.052 0.375", "O -1.405 0.835 -1.110", "O -2.761 0.524 0.780", "F -1.325 2.427 0.622", "O -0.110 -1.941 0.293", "O 1.087 1.015 -1.811", "O 1.830 -1.600 -1.493", "O -2.033 -1.551 -1.773", "H -0.102 2.798 2.800", "H 1.652 1.683 -0.302", "H 1.616 -0.593 3.138", "H -0.461 0.961 -1.466", "H -2.872 0.541 1.741", "H -1.718 -0.099 -1.410", "H 0.662 -1.925 -0.345", "H 0.102 -2.582 0.993", "H -0.235 -0.756 0.745", "H 1.348 1.425 -2.650", "H 1.416 0.081 -1.830", "H 2.735 -1.683 -1.148", "H 1.796 -2.188 -2.266", "H -2.974 -1.762 -1.662", "H -1.571 -2.015 -1.047"], "intermediate 4": ["O 2.006 -2.776 0.312", "Si 1.674 -1.208 0.048", "O 2.184 -0.927 -1.456", "O 2.313 -0.271 1.198", "O -0.005 -0.946 0.031", "B -1.024 -1.120 1.187", "O -1.387 0.244 1.687", "O -2.201 -1.735 0.732", "F -0.309 -1.779 2.196", "O 1.295 1.211 -2.882", "O -1.032 0.167 -1.964", "O 0.746 1.538 2.491", "O -2.471 1.647 -0.115", "H 1.982 -3.113 1.221", "H 1.933 -0.109 -1.953", "H 1.782 0.422 1.662", "H -0.606 0.776 2.041", "H -2.034 -2.588 0.306", "H -1.882 0.831 0.984", "H 1.518 2.103 -2.568", "H 0.885 1.579 3.452", "H 1.528 1.203 -3.824", "H -1.450 -0.435 -2.600", "H -0.280 0.608 -2.437", "H 0.806 2.456 2.178", "H -0.440 -0.523 -0.835", "H -2.097 1.210 -0.914", "H -3.433 1.536 -0.178"], "saddle 7": ["O 2.308 -2.189 0.809", "Si 1.679 -0.915 0.008", "O 2.277 -0.866 -1.501", "O 2.088 0.441 0.799", "O 0.026 -1.105 -0.050", "B -1.277 -1.127 1.419", "O -1.408 0.233 1.721", "O -2.364 -1.695 0.792", "F -0.521 -1.879 2.282", "O 1.208 0.990 -3.215", "O -1.128 0.260 -2.068", "O 0.743 1.175 3.059", "O -1.980 1.746 -0.190", "H 2.075 -3.086 0.526", "H 1.955 -0.180 -2.135", "H 1.640 0.692 1.642", "H -0.664 0.601 2.263", "H -2.267 -2.648 0.648", "H -1.775 1.135 0.644", "H 1.482 1.910 -3.068", "H 0.971 0.713 3.882", "H 1.352 0.828 -4.162", "H -1.763 -0.138 -2.685", "H -0.358 0.587 -2.603", "H 0.774 2.121 3.276", "H -0.437 -0.703 -0.833", "H -1.691 1.206 -1.020", "H -2.943 1.891 -0.238"]}, "run_times": ["search by a learned potential (OrbMol-v2) plus a model of solvation (28 atoms): 1,050 s on 32 vCPUs (AMD EPYC).", "convergence of saddles, with the descents to their ends, by B3LYP-D4 in C-PCM water, in PySCF, 10 runs (28 atoms): 325 to 2,928 s each on 8 vCPUs (AMD EPYC, Intel Xeon).", "relaxation of the lowest candidates by B3LYP-D4 in C-PCM water, in PySCF, 9 runs (28 atoms): 93 to 698 s each on 8 vCPUs (AMD EPYC).", "vibrations by B3LYP-D4 in C-PCM water, in PySCF, 15 runs (13 to 28 atoms): 165 to 1,347 s each on 16 vCPUs (AMD EPYC, Intel Xeon).", "def2-TZVPD single points in PySCF, in four functionals in SMD water, and in ωB97M-V also in C-PCM and a vacuum, 15 runs (28 atoms): 490 to 759 s each on 8 vCPUs (AMD EPYC, Intel Xeon).", "search by a learned potential (OrbMol-v2) plus a model of solvation, 3 runs (13 to 15 atoms): 172 to 392 s each on 16 vCPUs (AMD EPYC, Intel Xeon).", "relaxation of the lowest candidates by B3LYP-D4 in C-PCM water, in PySCF, 9 runs (2 to 15 atoms): 12 to 233 s each on 4 vCPUs (AMD EPYC, Intel Xeon).", "vibrations by B3LYP-D4 in C-PCM water, in PySCF, 4 runs (2 to 15 atoms): 7 to 311 s each on 4 vCPUs (AMD EPYC).", "search by a learned potential (OrbMol-v2) plus a model of solvation, 3 runs (2 to 9 atoms): 11 to 208 s each on 4 vCPUs (AMD EPYC).", "def2-TZVPD single points in PySCF, in four functionals in SMD water, and in ωB97M-V also in C-PCM and a vacuum, 5 runs (2 to 15 atoms): 11 to 234 s each on 4 vCPUs (AMD EPYC, Intel Xeon)."]}